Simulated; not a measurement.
{"formula": "BaIrSbO6", "space_group": "P312", "property": "dielectric response", "method": {"name": "r²SCAN finite displacements for the vibrations and the Born charges, by forces and Berry phases, and HSE06 perturbation theory for the electronic permittivity, at 0 K, in its magnetic order", "program": "dft", "known_error": "In our tests of this method on magnetic insulators in which HSE06 gave a value, most of them with a U, the electronic permittivity was typically 5% from the measured one (12 crystals, whose mean errors reached 10%), and the static one typically 7% (15, many measured at room temperature, whose mean errors reached 21%), but no tested crystal had a moment on a 4d or 5d metal."}, "notes": ["Perturbation theory here doesn't take r²SCAN with spin, so the electronic permittivity is HSE06's, on the same structure.", "The indices and the reflectance, at normal incidence, hold well below the gap and above the vibrations, and the polarisability is by Clausius and Mossotti's relation. A single permittivity is a mean over directions, and the single index and the reflectance follow from the mean electronic permittivity. The principal indices are listed lowest first, and the birefringence is their spread.", "Tensors have x along a and y in the plane of a and b, and a Born tensor is that of the atom at its site's listed position, with a row for each direction of the field.", "The listed frequencies are harmonic, at Γ and transverse, with each degenerate set given once. Stability away from Γ wasn't calculated.", "The static permittivity is for a cell that keeps its shape, so it leaves out any part from a piezoelectric strain.", "The remaining notes are on the crystal's structure and ground state.", "The ground state's two gaps alone don't show whether spin–orbit coupling has inverted the bands.", "With spin–orbit coupling a gap in r²SCAN is usually too narrow, unless the bands are inverted, so it needn't be nearer the real one than the gap without.", "The magnetic orders were compared without spin–orbit coupling, which is strong on Ir, and can change which is lowest.", "r²SCAN can choose the wrong magnetic order, or give one to a crystal that really has none."], "caution": "Some of these results are doubtful; see the notes after them.", "values": {"static_permittivity": 11.0, "electronic_permittivity": 4.16, "ionic_permittivity": 6.87, "refractive_index": 2.04, "principal_refractive_indices": [1.798, 2.151, 2.151], "birefringence": 0.353, "reflectance_below_the_gap": 0.117, "electronic_polarisability_Å3_per_formula_unit": 17.2, "static_permittivity_tensor": [[12.6, 0, 0], [0, 12.6, 0], [0, 0, 7.84]], "electronic_permittivity_tensor": [[4.62, 0, 0], [0, 4.62, 0], [0, 0, 3.23]], "born_charges_e": [{"site": "Ba", "mean": 3.0, "tensor": [[2.6, 0, 0], [0, 2.6, 0], [0, 0, 3.8]]}, {"site": "Ir", "mean": 3.81, "tensor": [[4.4, 0, 0], [0, 4.4, 0], [0, 0, 2.62]]}, {"site": "Sb", "mean": 4.41, "tensor": [[5.79, 0, 0], [0, 5.79, 0], [0, 0, 1.66]]}, {"site": "O", "mean": -1.87, "tensor": [[-2.08, -0.61, -0.28], [-0.96, -2.18, -0.89], [-0.04, -0.66, -1.35]]}], "infrared_active_frequencies_cm-1": [87, 107, 157, 202, 240, 266, 305, 435, 512, 544, 547, 614, 645], "permittivity_that_each_adds": [2.12, 1.14, 0.07, 0.1, 0.06, 0.46, 0.3, 1.52, 0.66, 0.02, 0.17, 0.25, 0.0], "other_optical_frequencies_cm-1": [261, 620, 677], "highest_polar_longitudinal_frequency_cm-1": 686}, "structure": {"cell": {"a": 5.304, "c": 5.761}, "sites": [["Ba", "1a", 0, 0, 0], ["Ir", "1d", "1/3", "2/3", 0.5], ["Sb", "1f", "2/3", "1/3", 0.5], ["O", "6l", 0.0047, 0.3886, 0.3073]], "relaxed_in": "r²SCAN", "starting_structure": "a calculated one from the Alexandria database"}, "ground_state": {"method": "r²SCAN", "program": "dft", "energy_above_hull_meV_per_atom": 39, "magnetic_order": "antiferromagnetic"}, "notes_on_the_results": {"notes": ["Of the 6.87 that the ions add to the mean permittivity, 2.12 comes from the vibration at 87 cm⁻¹ (kinetic energy 75% Ba and 12% Ir), 1.52 from that at 435 cm⁻¹ (94% O) and 1.14 from that at 107 cm⁻¹ (64% Ba, 20% Ir and 17% O). The polar vibrations' mean frequency, weighted by what each adds and taken over inverse squares, is 130 cm⁻¹.", "The lowest optical vibration's kinetic energy is 75% Ba and 12% Ir, and the highest one's 100% O.", "Spin–orbit coupling more than halves the gap in r²SCAN, so these values, which leave it out, may be far off.", "Where the gap without exact exchange is narrow or closed, as it is here, HSE06's electronic permittivity can be far off.", "For comparison, the crystal was relaxed again and calculated wholly in PBEsol, with a U of 2.5 eV on Ir. Its volume there is 1.1% smaller. Its gap on the k-mesh is then 0.65 eV. That gives a mean electronic permittivity of 6.01 and a static one of 13.3, with the lowest vibration at 86 cm⁻¹. That relaxation, and any run in PBEsol with phonons or Berry phases, count in this record's times, but not in its values.", "The remaining notes are on the crystal's structure and ground state.", "Without a U, the gap in r²SCAN of a compound with moments on an open d shell can be several times too narrow.", "By the formula's charges, its Ir has four 5d electrons, and in an octahedron spin–orbit coupling usually leaves such an ion with no moment (J = 0). So the real crystal may well have no moments on Ir, and no order of them. In our tests K₂OsBr₆ and Ba₂YIrO₆ kept their moments even with the coupling, though both are really non-magnetic (Warzanowski et al., doi:10.1103/PhysRevB.108.125120, 2023; and Hammerath et al., arXiv:1707.06027, 2017)."]}, "run_times": {"this_property": ["r²SCAN finite-difference Γ-point phonons with their ground state (18 atoms, 196 k-points, spin-polarised): 8.8 min on 16 vCPUs (Intel Xeon).", "r²SCAN single point with Berry-phase polarisation, 10 runs (18 atoms, 196 k-points, spin-polarised): 8 to 90 s each on 16 vCPUs, summing to 5.9 min.", "HSE06 single point (18 atoms, 32 k-points, spin-polarised): 27 s on 16 vCPUs (AMD EPYC).", "HSE06 DFPT permittivity and Born charges with their ground state (18 atoms, 32 k-points, further k-points of its own for the field's response, spin-polarised): 4.4 min on 32 vCPUs (Intel Xeon).", "PBEsol+U single point, 6 runs (18 atoms, spin-polarised): from 9 s (32 k-points, light settings) to 30 s (192 k-points) on 4 vCPUs (AMD EPYC), summing to 1.8 min.", "PBEsol+U search for the lowest filling of the orbitals, 2 runs (18 atoms, 12 k-points, spin-polarised, light settings): 6 to 7 s each on 4 vCPUs (AMD EPYC).", "PBEsol+U relaxation (18 atoms, 75 k-points, spin-polarised, 5 steps): 13 s on 16 vCPUs (AMD EPYC).", "PBEsol+U single point with band energies, 3 runs (18 atoms, 196 k-points, spin-polarised): from 13 s (bands at 36 k-points) to 26 s (bands at 71 k-points) on 16 vCPUs (AMD EPYC), summing to 53 s.", "PBEsol+U DFPT Γ-point phonons, permittivity and Born charges with their ground state (18 atoms, 196 k-points, further k-points of its own for the field's response, spin-polarised): 2.3 min on 16 vCPUs (AMD EPYC).", "Together these used 7.4 vCPU-hours."]}}